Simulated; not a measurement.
{"formula": "Hf2RhZn", "space_group": "P4/mmm", "property": "orbital make-up of the electronic states", "method": {"name": "r²SCAN, with Löwdin's projections of the states", "program": "our DFT code", "known_error": "In our tests on 61 crystals, our DFT code and VASP agreed within 0.05 eV on a centre and 1 point on a share nine times in ten, but another choice of orbitals often changes a share by 10 to 60% of itself, and typically moves a centre by 0.1 eV, or by 0.3 for an early metal's d and 0.7 for a metal's p."}, "notes": ["Our DFT code projects the states on free atoms' orbitals, made orthogonal by Löwdin's method, and our own script averages over energy, so counts and shares are approximate.", "A shell's centre is the mean energy of the middle 80% of its filled states, over all its element's atoms, and its marks are the means around their 10% and 90% points. Its count includes its share of the bonds, so a formally empty shell has one too.", "In our tests against measurement (in arXiv:1505.05245 and arXiv:2007.11150), r²SCAN put the d states of Zn and Cd 1.6 to 3.2 eV too high.", "Energies are from the Fermi level, and states are counted down to −12 eV, or −17 for Hf 5d and Zn 3d. A shell may have gaps between its marks, so its centre is a mean and needn't be a level. Weight in a distant band can pull a mark far out, and the centre too.", "Densities of states are of both spins, and are converged to about 5%, except beside narrow peaks and in dips. Those at the Fermi level are averaged over about 0.1 eV, so beside a steep edge they take in its tail.", "The rest of the states lies in shells that aren't named, such as most elements' outer s, or in no orbital, as between the atoms. Most metals' empty p shells aren't projected on, so their neighbours' counts and shares take in part of that weight.", "These states are calculated without spin–orbit coupling, which would split Hf 5d."], "values": {"filled_shells": {"Hf 5d": {"electrons_per_atom": 3.2, "centre_eV": -2.59, "lower_mark_eV": -5.4, "upper_mark_eV": -0.4}, "Rh 4d": {"electrons_per_atom": 8.3, "centre_eV": -3.25, "lower_mark_eV": -4.5, "upper_mark_eV": -1.7}, "Zn 3d": {"electrons_per_atom": 9.9, "centre_eV": -7.66, "lower_mark_eV": -7.8, "upper_mark_eV": -7.5}}, "states_at_the_fermi_level_per_eV_per_atom": 0.59, "mean_states_per_eV_per_atom_in_ranges_from_the_fermi_level": {"−1.5 to 0 eV": 0.58, "−0.3 to 0 eV": 0.63, "0 to 0.3 eV": 0.52, "0 to 1.5 eV": 0.93}, "shares_at_the_fermi_level_percent": {"Hf 5d": 57, "Rh 4d": 26, "the rest": 16}, "states_at_the_fermi_level_per_eV_per_atom_of_its_element": {"Hf 5d": 0.68, "Rh 4d": 0.63, "Zn 3d": 0.008}}, "structure": {"cell": {"a": 4.599, "c": 3.31}, "sites": [["Hf", "2e", 0, 0.5, 0.5], ["Rh", "1a", 0, 0, 0], ["Zn", "1c", 0.5, 0.5, 0]], "relaxed_in": "r²SCAN", "starting_structure": "a calculated one from the Alexandria database"}, "ground_state": {"method": "r²SCAN", "program": "our DFT code", "energy_above_hull_meV_per_atom": 65, "magnetic_order": "none"}, "notes_on_the_results": {"notes": ["Within 1.5 eV of the Fermi level the density of states, per eV and atom and averaged over about 0.1 eV, is highest (1.32) at +1.00 eV. Within 1.5 eV of the Fermi level it is lowest (0.50) at +0.15 eV."]}, "run_times": {"this_property": ["Our DFT code, r²SCAN single point with density of states (4 atoms, 704 k-points, 3,920-point k-mesh for the density of states): 26 s on 4 vCPUs (AMD EPYC)."]}}